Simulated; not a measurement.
{"formula": "Sn2MoO6", "space_group": "P321", "property": "piezoelectric response", "method": {"name": "r²SCAN+U (U = 2.7 eV on Mo), from the Berry phases and stresses of strained cells, the Born charges and the vibrations at Γ, at 0 K", "program": "dft", "known_error": "In our tests of r²SCAN on three crystals like wurtzite, d₃₃ was 2 to 20% from the measured one, and a soft crystal's coefficients, or those whose electrons' and atoms' parts largely cancel, can be much further off; none of those tests was on a magnet."}, "notes": ["The values leave out spin–orbit coupling.", "The remaining notes are on the crystal's structure and ground state.", "The gap in r²SCAN+U may be too narrow, but a U on Mo or W can also open a gap in a crystal that is really a metal.", "r²SCAN+U can choose the wrong magnetic order, or give one to a crystal that really has none."], "structure": {"cell": {"a": 8.951, "c": 4.589}, "sites": [["Sn", "3e", 0.3575, 0, 0], ["Sn", "3f", 0.6921, 0, 0.5], ["Mo", "1a", 0, 0, 0], ["Mo", "2d", "1/3", "2/3", 0.496], ["O", "6g", 0.0998, 0.2216, 0.2317], ["O", "6g", 0.1127, 0.5729, 0.2588], ["O", "6g", 0.2173, 0.4452, 0.7332]], "relaxed_in": "r²SCAN+U (U = 2.7 eV on Mo)", "starting_structure": "a calculated one from the Alexandria database"}, "values": {"largest_longitudinal_e_C_per_m2": null, "largest_longitudinal_d_pC_per_N": null, "largest_shear_d_pC_per_N": null, "size_of_hydrostatic_d_pC_per_N": null, "largest_longitudinal_g_mV_m_per_N": null, "largest_thickness_coupling_k2_percent": null, "largest_shear_thickness_coupling_k2_percent": null, "largest_clamped_film_e31f_C_per_m2": null, "largest_harvesting_figure_GPa": null, "e_C_per_m2": null, "d_pC_per_N": null}, "ground_state": {"method": "r²SCAN+U", "program": "dft", "energy_above_hull_meV_per_atom": 88, "magnetic_order": "antiferromagnetic"}, "notes_on_the_results": {"notes": ["No reliable coefficients were found. A vibration at Γ is imaginary, at 326i cm⁻¹, so in r²SCAN+U the crystal would distort, unless zero-point motion or heat holds it. The response to a strain is given only at a minimum. That vibration's kinetic energy is 80% O and 11% Mo. Moving the atoms along the vibration at 326i cm⁻¹ would lower the space group to C2, or further, depending on how its components are combined.", "The remaining notes are on the crystal's structure and ground state.", "Another structure of this formula, one from Alexandria in space group P4_2/mnm, lies 71 meV per atom below the crystal."]}, "run_times": {"this_property": ["r²SCAN+U finite-difference Γ-point phonons with their ground state (54 atoms, 3×3×3 k-mesh, spin-polarised): 31 min on 16 vCPUs (AMD EPYC).", "r²SCAN+U single point with Berry-phase polarisation, 28 runs (54 atoms, 4×4×4 k-mesh, spin-polarised): 27 s to 4.6 min each on 16 vCPUs, summing to 80 min.", "HSE06 single point (54 atoms, 9 k-points, spin-polarised): 14 min on 16 vCPUs (Intel Xeon).", "PBEsol+U single point, 2 runs (54 atoms, 18 k-points, spin-polarised): 31 to 34 s each on 4 vCPUs (AMD EPYC).", "PBEsol+U single point (54 atoms, 72 k-points, spin-polarised): 21 s on 16 vCPUs (AMD EPYC).", "PBEsol+U search for the lowest filling of the orbitals (54 atoms, 9 k-points, spin-polarised, light settings): 1.7 min on 16 vCPUs (AMD EPYC).", "PBEsol+U single point with band energies, 2 runs (54 atoms, 72 k-points, spin-polarised): 41 s (bands at 24 k-points) and 70 s (bands at 39 k-points) on 16 vCPUs (AMD EPYC).", "PBEsol+U DFPT permittivity and Born charges with their ground state (54 atoms, 48 k-points, 128-point k-mesh for the field's response in a reduced basis, spin-polarised): 29 min on 32 vCPUs (Intel Xeon).", "Together these used 50 vCPU-hours."]}}